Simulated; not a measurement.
{"formula": "AuTi5N4", "space_group": "R-3m", "property": "electric field gradients and quadrupole couplings", "method": {"name": "r²SCAN", "program": "dft", "known_error": "These runs use's own PAW data, which differ from the ground state's."}, "notes": ["The gradients are for atoms at rest. Vzz is the tensor's principal value of largest size. A coupling is the size of eQVzz/h, for the isotope's tabulated quadrupole moment Q (Stone, IAEA, INDC(NDS)-0833, 2021). A site's number counts its element's sites in the structure's order.", "Spin–orbit coupling is left out, which can move the gradients at and beside Au. In our tests it moved some heavy elements' by next to nothing, and Bi's in Bi₂Se₃ by over half."], "caution": "Some of these results are doubtful; see the notes after them.", "structure": {"cell": {"a": 3.008, "c": 42.216}, "sites": [["Au", "3a", 0, 0, 0], ["Ti", "3b", 0, 0, 0.5], ["Ti", "6c", 0, 0, 0.1086], ["Ti", "6c", 0, 0, 0.28], ["N", "6c", 0, 0, 0.1953], ["N", "6c", 0, 0, 0.4128]], "relaxed_in": "r²SCAN", "starting_structure": "a calculated one, made by putting other elements into a structure from the Materials Project or the Crystallography Open Database and relaxing it with the learned potential PET-OMat"}, "values": {"sites": {"Au": {"Vzz_1e21_V_per_m2": -25.3, "asymmetry": 0.0, "Vzz_axis": "along c", "isotope": "197Au", "quadrupole_coupling_size_MHz": 335, "highest_NQR_line_MHz": 168}, "Ti1": {"Vzz_1e21_V_per_m2": 0.03}, "Ti2": {"Vzz_1e21_V_per_m2": -0.07, "asymmetry": 0.0, "isotope": "49Ti", "quadrupole_coupling_size_MHz": 0.445, "highest_NQR_line_MHz": 0.095}, "Ti3": {"Vzz_1e21_V_per_m2": 1.67, "asymmetry": 0.0, "isotope": "49Ti", "quadrupole_coupling_size_MHz": 9.98, "highest_NQR_line_MHz": 2.14}, "N1": {"Vzz_1e21_V_per_m2": -0.14, "asymmetry": 0.0, "isotope": "14N", "quadrupole_coupling_size_MHz": 0.067, "highest_NQR_line_MHz": 0.05}, "N2": {"Vzz_1e21_V_per_m2": 0.05, "asymmetry": 0.0, "isotope": "14N", "quadrupole_coupling_size_MHz": 0.025, "highest_NQR_line_MHz": 0.019}}}, "ground_state": {"method": "r²SCAN", "program": "dft", "energy_above_hull_meV_per_atom": 30, "magnetic_order": "none"}, "notes_on_the_results": {"notes": ["By Löwdin's projections in the DFT code, Au's d orbitals hold 9.61 electrons, and dxy + dx²−y² − (dxz + dyz)/2 − dz² is +0.09, with z along the axis of Vzz. These counts move charge from anions to cations, so they compare only between sites with like neighbours, and to about 0.03 electron. A positive imbalance makes Vzz more positive, but uneven p orbitals, which aren't counted, often outweigh it.", "The gradient at Au is less sure than the known error says. Those of linear gold(I) were 11 to 38% too small, and those of square-planar gold(III) up to 1.9 mm/s off, most of all where the measured one is near zero.", "At Ti1, Ti2, Ti3, N1 and N2, a coarser mesh of k-points may change the gradient by up to a quarter, or by 0.04 × 10²¹ V/m² where it is small.", "At Ti1 the asymmetry comes out as 0.00, and 49Ti's coupling and highest NQR line as 0.163 and 0.035 MHz. Only Vzz is given as a value, and it shows only that the gradient is near zero, since in a metal so small a one may be mostly the k-mesh's noise."]}, "run_times": {"this_property": ["r²SCAN single point with electric field gradients (10 atoms, 3,872 k-points): 80 s on 4 vCPUs (Intel Xeon).", "r²SCAN single point with electric field gradients on a coarser k-mesh as a check (10 atoms, 1,936 k-points): 35 s on 4 vCPUs (Intel Xeon).", "r²SCAN single point (10 atoms, 1,024 k-points): 27 s on 4 vCPUs (AMD EPYC).", "Together these used 9.5 vCPU-minutes."]}}